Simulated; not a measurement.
{"formula": "Na2Cu(OH)4", "space_group": "Pna2_1", "property": "effective masses", "method": {"name": "r²SCAN without spin–orbit coupling or phonons, as the bare bands' conductivity masses, averaged over each edge's carriers at 300 K", "program": "The DFT code and BoltzTraP2 26.3.1", "known_error": "We have no test on magnets or on bands as narrow as its electrons' and holes', whose masses depend strongly on the functional, and whose real carriers often hop as small polarons."}, "notes": ["A carrier's mass is the harmonic mean over directions.", "The distance to the next band is the least at one k-point, among the states within 0.1 eV of the edge.", "A density-of-states mass is that of one band with both spins which would hold as many carriers.", "The moments are held in their order, which a real crystal may have lost at 300 K. Another order, even of nearly the same energy, can halve or double a heavy mass.", "Coordinates of k are in the reciprocal axes of the conventional cell.", "The remaining notes are on the crystal's structure and ground state.", "r²SCAN can choose the wrong magnetic order, or give one to a crystal that really has none."], "caution": "Some of these results are doubtful; see the notes after them.", "structure": {"cell": {"a": 6.677, "b": 6.647, "c": 8.937}, "sites": [["Na", "4a", -0.0021, 0.2103, 0], ["Na", "4a", 0.2432, 0.4944, 0.2499], ["Cu", "4a", 0.2329, 0.493, 0.7499], ["O", "4a", 0.0331, 0.2814, 0.7542], ["O", "4a", 0.0536, 0.1919, 0.2489], ["O", "4a", 0.2076, 0.5146, 0.9713], ["O", "4a", 0.2381, 0.4822, 0.5281], ["H", "4a", 0.0013, 0.2413, 0.6534], ["H", "4a", 0.0127, 0.2072, 0.3516], ["H", "4a", 0.0979, 0.4563, 0.5061], ["H", "4a", 0.2686, 0.1565, 0.4895]], "relaxed_in": "r²SCAN", "starting_structure": "a measured one from the Crystallography Open Database"}, "values": {"electron_mass_mₑ": 13, "electron_masses_by_direction_mₑ": {"along a": 11, "along b": 12, "along c": 20}, "electron_density_of_states_mass_mₑ": 9.6, "effective_density_of_conduction_states_at_300_K_per_cm3": 7.4e+20, "conduction_bottom_at": "zone-boundary point k = (0, 0.5, 0)", "distance_to_the_next_conduction_band_of_its_spin_eV": 0.0, "distance_to_the_conduction_bottom_of_the_other_spin_eV": 1.12, "hole_mass_mₑ": 4.2, "hole_masses_by_direction_mₑ": {"along a": 2.9, "along b": 3.3, "along c": 13}, "hole_density_of_states_mass_mₑ": 2.9, "effective_density_of_valence_states_at_300_K_per_cm3": 1.2e+20, "valence_top_at": "Γ", "distance_to_the_next_valence_band_of_its_spin_eV": 0.0, "distance_to_the_valence_top_of_the_other_spin_eV": 0.7}, "ground_state": {"method": "r²SCAN", "program": "dft", "energy_above_hull_meV_per_atom": 0, "magnetic_order": "ferromagnetic", "kind_of_order_is_decided_in_this_method": false}, "notes_on_the_results": {"notes": ["Two bands of one spin meet at the conduction bottom.", "The gap of these bands, 1.72 eV, is well under HSE06's, 4.12, but HSE06 can overstate the gaps of such compounds, so either may be the nearer.", "The remaining notes are on the crystal's structure and ground state.", "The magnetic order is undecided, since the lowest states are too close to rank with confidence.", "Without a U, the gap in r²SCAN of a compound with moments on an open d shell can be several times too narrow."]}, "run_times": {"this_property": ["r²SCAN single point with band energies, 6 runs (44 atoms, 120 k-points, spin-polarised): from 38 s (bands at 1 k-point) to 6.2 min (bands at 320 k-points) on 16 vCPUs (AMD EPYC), summing to 15 min.", "BoltzTraP2, band interpolation and Boltzmann transport (44 atoms, 8 bands, 199 irreducible k-points): 7 s on 4 vCPUs (AMD EPYC).", "Together these used 4.0 vCPU-hours."]}}